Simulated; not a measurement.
{"formula": "PbTe", "space_group": "Fm-3m", "property": "relaxed structure and ground state", "method": {"name": "r²SCAN-L", "program": "VASP 6.6.1", "in_general": "The crystal is relaxed with density functional theory in VASP, a plane-wave PAW code, using r²SCAN-L, a meta-GGA functional that takes the density's Laplacian in place of the orbitals' kinetic energy, with spin. DFT starts from a learned potential's guess (PET-MAD or PET-OMat) where that lies near the starting structure, and from the starting structure too where the guess goes far. A few collinear magnetic orders are tried wherever a moment survives, and the relaxation keeps the starting symmetry unless such an order lowers it. All this is at 0 K, for perfectly ordered crystals, without zero-point energy, spin–orbit coupling, a Hubbard U or long-range dispersion forces. VASP gives the energies, forces and stresses, and our own optimiser moves the atoms and the cell, with the stress corrected for the finite cutoff. With moments it converges badly in VASP at these settings. In our tests on 16 small magnets a tenth of its runs failed, and only four crystals had a result after four or more hours on 16 CPUs. Four elements that it doesn't take here converged in it to energies that seem too low by over 0.1 eV per atom, and a compound could do the same.", "caveats": ["Spin–orbit coupling, which is left out, may narrow or close this gap. In our tests on 186 insulators with lead, pooled over methods from PBE and r²SCAN to hybrids and G₀W₀, it took 0.3 eV off the gap in the median, and up to 1.4.", "In our tests this functional took one or more elements, which it isn't run on, to energies that seem too low by over 0.1 eV per atom. A compound could do the same."]}, "values": {"volume_Å3_per_atom": 35.23, "density_g_per_cm3": 7.89, "formation_energy_eV_per_atom": -0.504, "band_gap_eV": 1.12, "least_direct_gap_eV": 1.12, "magnetic_order": "none"}, "structure": {"cell": {"a": 6.556}, "sites": [["Pb", "4a", 0, 0, 0], ["Te", "4b", 0.5, 0.5, 0.5]], "relaxed_in": "r²SCAN-L", "starting_structure": "a measured one from the Crystallography Open Database", "before_relaxation": {"space_group": "Fm-3m", "cell": {"a": 6.454}, "sites": [["Pb", "4a", 0, 0, 0], ["Te", "4b", 0.5, 0.5, 0.5]]}}, "measured": ["Measured at 298 K: a = 6.454 Å (Noda et al., Acta Crystallographica C, 1987; COD 9011358). The relaxed volume is 4.8% larger."], "notes_on_the_results": {"notes": ["Relaxed PbTe: space group Fm-3m, 2 atoms in the primitive cell, 35.23 Å³ per atom, 7.89 g/cm³", "Neighbours: Pb has 6 Te at 3.28 Å [PbTe₆ octahedron]. Te has 6 Pb at 3.28 Å.", "Formation energy: −0.504 eV per atom, from fcc Pb (space group Fm-3m) and trigonal Te (space group P3_121).", "Magnetism: no moments survive from a start with parallel spins.", "Band gap (r²SCAN-L): 1.12 eV, direct, at L. Spin–orbit coupling, which is left out, may narrow or close this gap. In our tests on 186 insulators with lead, pooled over methods from PBE and r²SCAN to hybrids and G₀W₀, it took 0.3 eV off the gap in the median, and up to 1.4."]}, "run_times": {"this_calculation": ["VASP, r²SCAN-L single point (2 atoms, 4×4×4 k-mesh, spin-polarised, light settings): 91 s on 4 vCPUs (Intel Xeon).", "The learned potential PET-OMat, finite-difference Hessian to precondition DFT's relaxation, 2 runs (2 atoms): 9 to 13 s each on 4 vCPUs (AMD EPYC).", "VASP, r²SCAN-L relaxation, 2 runs (2 atoms, 3 steps): 6.5 min (7×7×7 k-mesh) and 7.0 min (4×4×4 k-mesh) on 4 vCPUs.", "VASP, r²SCAN-L single point with band energies (2 atoms, 5×5×5 k-mesh, bands at 61 k-points): 63 s on 4 vCPUs (Intel Xeon).", "Together these used 66 vCPU-minutes."]}}